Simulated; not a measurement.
{"formula": "KCuF3", "space_group": "P4/mbm", "property": "electric field gradients and quadrupole couplings", "method": {"name": "r²SCAN+U (U = 3 eV on Cu)", "program": "dft", "known_error": "In our tests on 74 crystals, none a known magnet or with a U, 83 quadrupole couplings lay typically 10% from the measured ones, but small ones can be far off, and in four salts with nearly degenerate d orbitals Fe's Mössbauer splittings were mostly 1.6 to 3 times too large."}, "notes": ["The gradients are for atoms at rest. Vzz is the tensor's principal value of largest size. A coupling is the size of eQVzz/h, for the isotope's tabulated quadrupole moment Q (Stone, IAEA, INDC(NDS)-0833, 2021). A site's number counts its element's sites in the structure's order.", "The gradients are those of the magnetic state, whose order, uneven filling of the orbitals or slight distortion can give a site a gradient or an asymmetry that the structure's symmetry forbids. Where it makes a site's atoms differ, the largest is given. An NQR line leaves out the hyperfine field of that order, which would split it.", "The remaining notes are on the crystal's structure and ground state.", "In our tests on five chlorides and bromides, the gap in r²SCAN with a U was up to 1.5 eV too narrow. We have tested no fluoride, whose gap may be several eV too narrow.", "r²SCAN+U can choose the wrong magnetic order, or give one to a crystal that really has none."], "caution": "The crystal's structure or ground state is in some doubt; see the notes after the results.", "structure": {"cell": {"a": 5.823, "c": 3.928}, "sites": [["K", "2a", 0, 0, 0], ["Cu", "2c", 0, 0.5, 0.5], ["F", "2d", 0, 0.5, 0], ["F", "4h", 0.2288, 0.7288, 0.5]], "relaxed_in": "r²SCAN+U (U = 3 eV on Cu)", "starting_structure": "a calculated one from the Materials Project"}, "values": {"sites": {"K": {"Vzz_1e21_V_per_m2": -0.09, "asymmetry": 0.0, "isotope": "39K", "quadrupole_coupling_size_MHz": 0.132, "highest_NQR_line_MHz": 0.066}, "Cu": {"Vzz_1e21_V_per_m2": -21.9, "asymmetry": 0.56, "Vzz_axis": "at right angles to c", "isotope": "63Cu", "quadrupole_coupling_size_MHz": 116, "highest_NQR_line_MHz": 61.1}, "F1": {"Vzz_1e21_V_per_m2": 12.7, "asymmetry": 0.11}, "F2": {"Vzz_1e21_V_per_m2": 10.6, "asymmetry": 0.06}}}, "ground_state": {"method": "r²SCAN+U", "program": "dft", "energy_above_hull_meV_per_atom": 0, "magnetic_order": "antiferromagnetic"}, "notes_on_the_results": {"notes": ["By Löwdin's projections, Cu's d orbitals hold 9.17 electrons, and dxy + dx²−y² − (dxz + dyz)/2 − dz² is −0.72, with z along the axis of Vzz. These counts move charge from anions to cations, so they compare only between sites with like neighbours, and to about 0.03 electron. A positive imbalance makes Vzz more positive, but uneven p orbitals, which aren't counted, often outweigh it.", "The remaining notes are on the crystal's structure and ground state.", "The electrons with a U may settle in several states, and this is the lowest that a search found in this cell."]}, "run_times": {"this_property": ["r²SCAN+U single point with electric field gradients (20 atoms, 150 k-points, spin-polarised): 17 s on 16 vCPUs (AMD EPYC).", "r²SCAN+U single point (20 atoms, 150 k-points, spin-polarised): 29 s on 16 vCPUs (AMD EPYC).", "Together these used 12 vCPU-minutes."]}}